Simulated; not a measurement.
{"formula": "YPt2Zn4", "space_group": "P4_2/mnm", "property": "orbital make-up of the electronic states", "method": {"name": "r²SCAN, with Löwdin's projections of the states", "program": "our DFT code", "known_error": "In our tests on 61 crystals, our DFT code and VASP agreed within 0.05 eV on a centre and 1 point on a share nine times in ten, but another choice of orbitals often changes a share by 10 to 60% of itself, and typically moves a centre by 0.1 eV, or by 0.3 for an early metal's d and 0.7 for a metal's p."}, "notes": ["Our DFT code projects the states on free atoms' orbitals, made orthogonal by Löwdin's method, and our own script averages over energy, so counts and shares are approximate.", "A shell's centre is the mean energy of the middle 80% of its filled states, over all its element's atoms, and its marks are the means around their 10% and 90% points. Its count includes its share of the bonds, so a formally empty shell has one too.", "In our tests against measurement (in arXiv:1505.05245 and arXiv:2007.11150), r²SCAN put the d states of Zn and Cd 1.6 to 3.2 eV too high.", "Energies are from the Fermi level, and states are counted down to −12 eV, or −17 for Y 4d and Zn 3d. A shell may have gaps between its marks, so its centre is a mean and needn't be a level. Weight in a distant band can pull a mark far out, and the centre too.", "Densities of states are of both spins, and are converged to about 5%, except beside narrow peaks and in dips. Those at the Fermi level are averaged over about 0.1 eV, so beside a steep edge they take in its tail.", "The d shell of Y is wide enough to take in part of the neighbours' states, so its weight in the filled states and at the Fermi level can be too high.", "These states are calculated without spin–orbit coupling, which would split Pt 5d."], "caution": "Some of these results are doubtful; see the notes after them.", "structure": {"cell": {"a": 7.424, "c": 4.248}, "sites": [["Y", "2a", 0, 0, 0], ["Pt", "4f", 0.2848, 0.2848, 0], ["Zn", "8i", 0.1454, 0.5992, 0]], "relaxed_in": "r²SCAN", "starting_structure": "a calculated one from the Alexandria database"}, "values": {"filled_shells": {"Y 4d": {"electrons_per_atom": 2.2, "centre_eV": -3.11, "lower_mark_eV": -6.7, "upper_mark_eV": -0.4}, "Pt 5d": {"electrons_per_atom": 9.3, "centre_eV": -3.57, "lower_mark_eV": -5.6, "upper_mark_eV": -2.4}, "Zn 3d": {"electrons_per_atom": 10.0, "centre_eV": -7.53, "lower_mark_eV": -8.1, "upper_mark_eV": -6.9}}, "states_at_the_fermi_level_per_eV_per_atom": 0.33, "mean_states_per_eV_per_atom_in_ranges_from_the_fermi_level": {"−1.5 to 0 eV": 0.34, "−0.3 to 0 eV": 0.32, "0 to 0.3 eV": 0.37, "0 to 1.5 eV": 0.39}, "shares_at_the_fermi_level_percent": {"Y 4d": 30, "Pt 5d": 13, "Zn 3d": 1, "the rest": 55}, "states_at_the_fermi_level_per_eV_per_atom_of_its_element": {"Y 4d": 0.71, "Pt 5d": 0.16, "Zn 3d": 0.008}}, "ground_state": {"method": "r²SCAN", "program": "our DFT code", "energy_above_hull_meV_per_atom": 0, "magnetic_order": "none"}, "notes_on_the_results": {"notes": ["Within 1.5 eV of the Fermi level the density of states, per eV and atom and averaged over about 0.1 eV, is highest (0.48) at +1.10 eV. Within 1.5 eV of the Fermi level it is lowest (0.27) at +0.80 eV.", "The rest of the states lies in shells that aren't named, such as most elements' outer s, or in no orbital, as between the atoms. At the Fermi level it is so large that the named shells are a poor description. Most metals' empty p shells aren't projected on, so their neighbours' counts and shares take in part of that weight."]}, "run_times": {"this_property": ["Our DFT code, r²SCAN single point with density of states (14 atoms, 225 k-points, 1,296-point k-mesh for the density of states): 16 s on 16 vCPUs (AMD EPYC)."]}}